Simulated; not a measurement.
{"formula": "Mg2Ag3Zn", "space_group": "Cmmm", "property": "relaxed structure and formation energy", "method": {"name": "r²SCAN", "program": "dft", "known_error": "On alloys and other crystals with few anions or none in our tests, it missed measured formation enthalpies by 0.05 eV per atom and volumes by 1.5% on average. Its competing phases and elements may have used any of our builds. Put on one zero, their energies agreed within 0.13 meV per atom in nine of ten, but about one magnetic run in fifty ended in another state."}, "notes": ["A learned potential took the relaxation's first steps, and DFT finished it. No distortion of lower symmetry was looked for, except any that an order of spins or orbitals brings, so the crystal may be unstable against one.", "The hull is built from a list of measured and predicted phases of these elements, in the same method. Most of those were relaxed by a learned potential and then loosely by DFT, which in a few left the potential's cell as it was.", "In our tests the cohesive energies of 22 transition metals missed by 0.4 eV per atom on average, and a compound carries its elements' errors in proportion.", "The states at the Fermi level are averaged over about 0.1 eV.", "A label such as Mg1 counts that element's sites, in the structure's order.", "The formation energy is relative to hcp Mg, fcc Ag and hcp Zn."], "structure": {"cell": {"a": 4.609, "b": 13.832, "c": 6.441}, "sites": [["Mg", "2a", 0, 0, 0], ["Mg", "2d", 0, 0, 0.5], ["Mg", "4i", 0, 0.3351, 0], ["Ag", "4l", 0, 0.5, 0.2549], ["Ag", "8n", 0, 0.1732, 0.2663], ["Zn", "4j", 0, 0.34, 0.5]], "relaxed_in": "r²SCAN", "before_relaxation": {"source": "a calculated one from the Alexandria database", "space_group": "Cmmm", "cell": {"a": 4.6, "b": 13.794, "c": 6.662}, "sites": [["Mg", "2a", 0, 0, 0], ["Mg", "2d", 0, 0, 0.5], ["Mg", "4i", 0, 0.3347, 0], ["Ag", "4l", 0, 0.5, 0.2518], ["Ag", "8n", 0, 0.1717, 0.2635], ["Zn", "4j", 0, 0.3389, 0.5]]}}, "values": {"formation_energy_eV_per_atom": -0.157, "energy_above_hull_meV_per_atom": 7, "cohesive_energy_eV_per_atom": 2.41, "band_gap_eV": 0.0, "states_at_fermi_level_per_eV_per_atom": 0.24, "unenhanced_sommerfeld_coefficient_mJ_per_K2_per_mol_of_atoms": 0.57, "density_g_per_cm3": 7.08, "volume_Å3_per_atom": 17.11, "magnetic_order": "none", "dimensions_of_bonding": 3, "is_polar": false, "nearest_neighbours_Å": {"Ag–Zn": 2.72, "Mg–Ag": 2.79}, "neighbours": {"Mg1": "8 Ag (4 at 2.83 and 4 at 2.95 Å) and 6 Mg (2 at 3.22 and 4 at 3.24 Å)", "Mg2": "8 Ag (4 at 2.79 and 4 at 2.83 Å), 4 Zn at 3.20 Å and 2 Mg at 3.22 Å", "Mg3": "8 Ag (2 at 2.81, 2 at 2.82 and 4 at 2.87 Å), 2 Zn at 3.22 Å and 4 Mg (2 at 3.24 and 2 at 3.29 Å)", "Ag1": "2 Zn at 2.72 Å, 6 Mg (2 at 2.79, 2 at 2.81 and 2 at 2.83 Å) and 6 Ag (1 at 3.16, 1 at 3.28 and 4 at 3.33 Å)", "Ag2": "3 Zn (1 at 2.75 and 2 at 2.76 Å), 5 Mg at 2.82 to 2.95 Å and 3 Ag (1 at 3.01 and 2 at 3.13 Å)", "Zn": "8 Ag (2 at 2.72, 2 at 2.75 and 4 at 2.76 Å) and 4 Mg (2 at 3.20 and 2 at 3.22 Å)"}, "shortest_distances_of_other_pairs_Å": {"Zn–Zn": 3.39}, "lowest_mixture_of_other_formulas": [{"formula": "MgAgZn", "space_group": "Imma", "share_of_atoms": 0.5, "formation_energy_eV_per_atom": -0.17, "structure_is_by_analogy": true}, {"formula": "MgAg3", "space_group": "Cmcm", "share_of_atoms": 0.333, "formation_energy_eV_per_atom": -0.13, "structure_is_by_analogy": true}, {"formula": "MgAg", "space_group": "Pm-3m", "share_of_atoms": 0.167, "formation_energy_eV_per_atom": -0.211, "structure_is_from": "the Materials Project"}], "energy_above_that_mixture_meV_per_atom": 7}, "notes_on_the_results": {"notes": ["Another structure of this formula, one from Alexandria in space group Cmmm too but with its atoms arranged differently, lies 6 meV per atom above the crystal.", "No lower state came from starting with parallel spins."]}, "run_times": {"relaxation_and_ground_state": ["The learned potential PET-MAD, first guess at the structure, which DFT may not use (12 atoms): 17 s on 4 vCPUs (AMD EPYC).", "r²SCAN single point, 5 runs (12 atoms): from 7 s (160 k-points, light settings) to 23 s (160 k-points, spin-polarised, light settings) on 4 vCPUs, summing to 78 s.", "r²SCAN relaxation, 2 runs (12 atoms): 10 s (192 k-points, 8 steps) and 14 s (432 k-points, 4 steps) on 16 vCPUs (AMD EPYC).", "r²SCAN single point with band energies (12 atoms, 216 k-points, bands at 214 k-points): 13 s on 16 vCPUs (Intel Xeon).", "Together these used 16 vCPU-minutes."]}}